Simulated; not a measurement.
{"formula": "TiN", "space_group": "Fm-3m", "property": "magnetic order and moments", "units": {"net spin moment": "μB per formula unit"}, "notes": ["The measured volume is a single paper's, mostly at room temperature, and other papers' can differ from it by 1 or 2%.", "A ground state's magnetic order is among collinear orders.", "A ground state's net spin moment is of the spins alone.", "A hybrid's magnetic order is among a few collinear orders from r²SCAN's search.", "The starting structure is a measured one from the Crystallography Open Database, with 2 atoms in the primitive cell.", "Each ground state has the lowest of a few collinear magnetic orders, which needn't be the real crystal's.", "A method without structure_from relaxed the crystal itself. Its time sums all of its runs on this crystal, with any search of magnetic orders. A method with structure_from starts from that ground state, whose runs its time leaves out, and so does one with relaxed_again_from, which then relaxes the crystal by its own method. Runs on elements and free atoms, which many crystals share, are mostly left out too. Machines differ, so like runs' times can differ severalfold. K-points are counted before symmetry."], "calculated": {"the local density approximation": [{"method": "LDA", "program": "our DFT code", "values": {"magnetic order": "none", "net spin moment": 0.0}, "volume_above_measured_percent": -4.6, "vCPU_hours": 0.029, "longest_run": "Our DFT code, LDA relaxation (2 atoms, 22×22×22 k-mesh, 4 steps): 14 s on 4 vCPUs (Intel Xeon)"}], "GGAs": [{"method": "AM05", "program": "VASP 6.6.1", "values": {"magnetic order": "none", "net spin moment": 0.0}, "volume_above_measured_percent": -2.7}, {"method": "BLYP", "program": "our DFT code", "values": {"magnetic order": "none", "net spin moment": 0.0}, "volume_above_measured_percent": 4.0, "vCPU_hours": 0.031, "longest_run": "Our DFT code, BLYP relaxation (2 atoms, 22×22×22 k-mesh, 4 steps): 11 s on 4 vCPUs (Intel Xeon)"}, {"method": "PBE", "program": "VASP 6.6.1", "values": {"magnetic order": "none", "net spin moment": 0.0}, "volume_above_measured_percent": 0.6}, {"method": "PBE", "program": "our DFT code", "values": {"magnetic order": "none", "net spin moment": 0.0}, "volume_above_measured_percent": 0.6, "vCPU_hours": 0.02, "longest_run": "Our DFT code, PBE relaxation (2 atoms, 22×22×22 k-mesh, 4 steps): 6 s on 4 vCPUs (Intel Xeon)"}, {"method": "PBEsol", "program": "our DFT code", "values": {"magnetic order": "none", "net spin moment": 0.0}, "volume_above_measured_percent": -2.4, "vCPU_hours": 0.021, "longest_run": "Our DFT code, PBEsol relaxation (2 atoms, 17×17×17 k-mesh, 5 steps): 4 s on 4 vCPUs (Intel Xeon)"}, {"method": "PBEsol", "program": "VASP 6.6.1", "values": {"magnetic order": "none", "net spin moment": 0.0}, "volume_above_measured_percent": -2.4}, {"method": "revPBE", "program": "our DFT code", "values": {"magnetic order": "none", "net spin moment": 0.0}, "volume_above_measured_percent": 2.0, "vCPU_hours": 0.026, "longest_run": "Our DFT code, revPBE relaxation (2 atoms, 17×17×17 k-mesh, 6 steps): 11 s on 4 vCPUs (Intel Xeon)"}, {"method": "RPBE", "program": "our DFT code", "values": {"magnetic order": "none", "net spin moment": 0.0}, "volume_above_measured_percent": 2.6, "vCPU_hours": 0.031, "longest_run": "Our DFT code, RPBE relaxation (2 atoms, 22×22×22 k-mesh, 4 steps): 9 s on 4 vCPUs (Intel Xeon)"}], "GGAs with dispersion forces": [{"method": "BEEF-vdW", "program": "VASP 6.6.1", "values": {"magnetic order": "none", "net spin moment": 0.0}, "volume_above_measured_percent": 1.0}, {"method": "optB86b-vdW", "program": "VASP 6.6.1", "values": {"magnetic order": "none", "net spin moment": 0.0}, "volume_above_measured_percent": -0.9}, {"method": "optB88-vdW", "program": "VASP 6.6.1", "values": {"magnetic order": "none", "net spin moment": 0.0}, "volume_above_measured_percent": 0.3}, {"method": "PBE+D3", "program": "our DFT code", "values": {"magnetic order": "none", "net spin moment": 0.0}, "volume_above_measured_percent": -2.3, "vCPU_hours": 0.021, "longest_run": "Our DFT code, PBE+D3 relaxation (2 atoms, 22×22×22 k-mesh, 3 steps): 5 s on 4 vCPUs (Intel Xeon)"}, {"method": "rev-vdW-DF2", "program": "VASP 6.6.1", "values": {"magnetic order": "none", "net spin moment": 0.0}, "volume_above_measured_percent": -0.8}, {"method": "revPBE+D3", "program": "our DFT code", "values": {"magnetic order": "none", "net spin moment": 0.0}, "volume_above_measured_percent": -3.7, "vCPU_hours": 0.026, "longest_run": "Our DFT code, revPBE+D3 relaxation (2 atoms, 17×17×17 k-mesh, 5 steps): 9 s on 4 vCPUs (Intel Xeon)"}, {"method": "rVV10", "program": "VASP 6.6.1", "values": {"magnetic order": "none", "net spin moment": 0.0}, "volume_above_measured_percent": 2.6}, {"method": "vdW-DF-cx", "program": "VASP 6.6.1", "values": {"magnetic order": "none", "net spin moment": 0.0}, "volume_above_measured_percent": -1.8}, {"method": "vdW-DF2", "program": "VASP 6.6.1", "values": {"magnetic order": "none", "net spin moment": 0.0}, "volume_above_measured_percent": 6.3}, {"method": "vdW-DF3-opt2", "program": "VASP 6.6.1", "values": {"magnetic order": "none", "net spin moment": 0.0}, "volume_above_measured_percent": -1.1}], "meta-GGAs": [{"method": "LAK", "program": "VASP 6.6.1", "values": {"magnetic order": "none", "net spin moment": 0.0}, "volume_above_measured_percent": 1.8}, {"method": "MS2", "program": "VASP 6.6.1", "values": {"magnetic order": "none", "net spin moment": 0.0}, "volume_above_measured_percent": -1.0}, {"method": "OFR2", "program": "VASP 6.6.1", "values": {"magnetic order": "none", "net spin moment": 0.0}, "volume_above_measured_percent": -1.4}, {"method": "revTPSS", "program": "VASP 6.6.1", "values": {"magnetic order": "none", "net spin moment": 0.0}, "volume_above_measured_percent": -0.5}, {"method": "r²SCAN", "program": "our DFT code", "values": {"magnetic order": "none", "net spin moment": 0.0}, "volume_above_measured_percent": -0.4, "vCPU_hours": 0.022, "longest_run": "Our DFT code, r²SCAN relaxation (2 atoms, 22×22×22 k-mesh, 3 steps): 5 s on 4 vCPUs (Intel Xeon)"}, {"method": "r²SCAN", "program": "VASP 6.6.1", "values": {"magnetic order": "none", "net spin moment": 0.0}, "volume_above_measured_percent": -0.5}, {"method": "r²SCAN", "program": "ABINIT 10.8.3", "values": {"magnetic order": "none", "net spin moment": 0.0}, "volume_above_measured_percent": 0.2}, {"method": "r²SCAN+D3", "program": "our DFT code", "values": {"magnetic order": "none", "net spin moment": 0.0}, "volume_above_measured_percent": -1.7, "vCPU_hours": 0.051, "longest_run": "Our DFT code, r²SCAN+D3 relaxation (2 atoms, 22×22×22 k-mesh, 3 steps): 15 s on 4 vCPUs (Intel Xeon)"}, {"method": "r²SCAN+D4", "program": "our DFT code", "values": {"magnetic order": "none", "net spin moment": 0.0}, "volume_above_measured_percent": -1.3, "vCPU_hours": 0.05, "longest_run": "Our DFT code, r²SCAN+D4 relaxation (2 atoms, 22×22×22 k-mesh, 4 steps): 18 s on 4 vCPUs (Intel Xeon)"}, {"method": "r²SCAN+rVV10", "program": "our DFT code", "values": {"magnetic order": "none", "net spin moment": 0.0}, "volume_above_measured_percent": -0.9, "vCPU_hours": 0.06, "longest_run": "Our DFT code, r²SCAN+rVV10 relaxation (2 atoms, 17×17×17 k-mesh, 4 steps): 22 s on 4 vCPUs (Intel Xeon)"}, {"method": "r²SCAN-L", "program": "VASP 6.6.1", "values": {"magnetic order": "none", "net spin moment": 0.0}, "volume_above_measured_percent": -0.2}, {"method": "SCAN", "program": "VASP 6.6.1", "values": {"magnetic order": "none", "net spin moment": 0.0}, "volume_above_measured_percent": -1.0}], "hybrid functionals": [{"method": "B3LYP", "program": "our DFT code", "values": {"magnetic order": "none", "net spin moment": 0.0}, "volume_above_measured_percent": 0.7, "vCPU_hours": 13, "longest_run": "Our DFT code, B3LYP single point (4 atoms, 1,372 k-points, spin-polarised): 14 min on 16 vCPUs (AMD EPYC)"}, {"method": "HSE06", "program": "our DFT code", "values": {"magnetic order": "none", "net spin moment": 0.0}, "volume_above_measured_percent": -2.2, "vCPU_hours": 8.4, "longest_run": "Our DFT code, HSE06 single point (4 atoms, 1,372 k-points, spin-polarised): 11 min on 16 vCPUs (AMD EPYC)"}, {"method": "HSE06", "program": "VASP 6.6.1", "values": {"magnetic order": "none", "net spin moment": 0.0}, "volume_above_measured_percent": -2.4}, {"method": "HSE06+D3", "program": "our DFT code", "values": {"magnetic order": "none", "net spin moment": 0.0}, "volume_above_measured_percent": -5.4, "vCPU_hours": 8.7, "longest_run": "Our DFT code, HSE06+D3 single point (4 atoms, 1,372 k-points, spin-polarised): 12 min on 16 vCPUs (AMD EPYC)"}, {"method": "HSEsol", "program": "our DFT code", "values": {"magnetic order": "none", "net spin moment": 0.0}, "volume_above_measured_percent": -4.0, "vCPU_hours": 9.9, "longest_run": "Our DFT code, HSEsol single point (4 atoms, 1,372 k-points, spin-polarised): 16 min on 16 vCPUs (AMD EPYC)"}, {"method": "PBE0", "program": "our DFT code", "values": {"magnetic order": "none", "net spin moment": 0.0}, "volume_above_measured_percent": -2.3, "vCPU_hours": 43, "longest_run": "Our DFT code, PBE0 single point (2 atoms, 20×20×20 k-mesh, spin-polarised): 76 min on 16 vCPUs (Intel Xeon)", "notes_on_the_results": {"notes": ["Our DFT code warns that on 4,913 and on 8,000 points the held run is probably on a saddle, so a held moment may lie lower there than is given.", "Our DFT code warns that on 4,913 and on 8,000 points the run without spin is probably on a saddle, so the state without moments may lie lower there than is given."]}}, {"method": "r²SCAN0", "program": "our DFT code", "qualified_as": {"magnetic order": "with moments that are too faint to trust", "net spin moment": "in its own antiferromagnetic order"}, "values": {"magnetic order": "antiferromagnetic", "net spin moment": 0.0}, "volume_above_measured_percent": -2.4, "vCPU_hours": 36, "longest_run": "Our DFT code, r²SCAN0 relaxation (4 atoms, 1,372 k-points, spin-polarised, 5 steps): 43 min on 16 vCPUs (AMD EPYC)"}, {"method": "r²SCANh", "program": "our DFT code", "values": {"magnetic order": "none", "net spin moment": 0.0}, "volume_above_measured_percent": -1.3, "vCPU_hours": 11, "longest_run": "Our DFT code, r²SCANh single point (4 atoms, 1,372 k-points, spin-polarised): 16 min on 16 vCPUs (AMD EPYC)"}]}}